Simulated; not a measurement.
{"formula": "Ti6FeS2", "space_group": "P-62m", "property": "optical response and colour of a metal", "method": {"name": "r²SCAN", "program": "dft", "known_error": "In our tests on 21 metals, its reflectance near 633 nm missed the measured one by 4 percentage points in the median, but by 19 to 28 in copper, TiN and AuAl₂, and in an earlier test by 38 in VN."}, "notes": ["The spectrum is that of independent particles, without local fields or spin–orbit coupling. The free electrons' damping isn't calculated, but taken as 0.1 eV. The transitions between bands are smeared by 0.1 eV, and their lifetimes, which would smooth peaks and dips, are left out.", "A reflectance is a flat surface's at normal incidence, and the colour is that of its mirror reflection in daylight. They and ε are means over polarisations. The film is free-standing and has that mean ε, and the sunlight is AM1.5G. The sphere is far smaller than the wavelength, and a value for a range is a mean over photon energy. The dip is the lowest clear local minimum from 390 to 750 nm, and its place is only rough.", "These are the figures of the magnetic order that is given, and can change much with that order. The plasma energy and colour can be far off if the moments are false.", "The lowest plasmon is taken as the first energy at which ε₁ rises through zero with an ε₂ under 2, or under 5 if that zero is sharp. The strongest peak of energy loss can lie far higher. Over 8 eV ε₁ often grazes zero, so the plasmon can be many eV wide, and another zero could have counted. Its energy hasn't been tested against measurement.", "The remaining notes are on the crystal's structure and ground state.", "r²SCAN can give a metal moments that are too large, or that the real one lacks, and can choose the wrong order."], "values": {"unscreened_plasma_energy_of_free_electrons_eV": 3.01, "least_unscreened_plasma_energy_over_polarisations_eV": 2.04, "polarisation_of_plasmon_and_onset": "along c", "lowest_plasmon_eV": 11.48, "interband_onset_eV": null, "reflectance_percent": {"450 nm": 51, "550 nm": 57, "633 nm": 60, "650 nm": 60}, "permittivity_at_633_nm": {"ε1": -1.5, "ε2": 27}, "dip_in_reflectance": {"wavelength_nm": 460, "reflectance_percent": 51}, "interband_ε2": {"0.5 eV": 62, "0.75 eV": 54, "1 eV": 42, "1.25 eV": 35, "1.5 eV": 33, "2 eV": 26, "3 eV": 17, "5 eV": 7.3}, "plasmonic_quality_−ε1/ε2_at_633_nm": 0.05, "colour_CIELAB": {"L*": 80, "a*": 1, "b*": 6, "C*": 6}, "sunlight_absorbed_by_an_opaque_piece_percent": 41, "daylight_through_a_10_nm_film_percent": 20, "width_of_hyperbolic_range_eV": 0.0, "absorption_of_a_small_sphere_in_water_um2_per_um3": {"400 to 700 nm": 13, "700 to 1350 nm": 3.8}, "mean_interband_ε2_from_800_to_2500_nm": 43}, "structure": {"cell": {"a": 6.768, "c": 3.273}, "sites": [["Ti", "3f", 0.4178, 0, 0], ["Ti", "3g", 0.7446, 0, 0.5], ["Fe", "1a", 0, 0, 0], ["S", "2d", "1/3", "2/3", 0.5]], "relaxed_in": "r²SCAN", "starting_structure": "a guess, made by putting other elements into a known structure and scaling its cell"}, "ground_state": {"method": "r²SCAN", "program": "dft", "energy_above_hull_meV_per_atom": 83, "magnetic_order": "ferromagnetic"}, "notes_on_the_results": {"notes": ["The free electrons' plasma energy is 3.01 eV (2.0 across c and 4.4 along c). The plasmon is given for light polarised along c, where the crystal conducts best. That polarisation's ε₁ first rises through zero at 0.64 eV, but with an ε₂ of 60 that is too damped to count as a plasmon. The lowest zero that is sharp, or has little loss, is the plasmon at 11.48 eV.", "For light polarised along c, the ε₂ of the transitions between bands is already over 1 at 0.3 eV, the lowest energy that is looked at, so no onset is given. A clear window, in which it stays under 1 just above the plasmon, is looked for only where the plasmon lies under 5 eV.", "At 633 nm, by axis, ε is 0.82 + 28i across c and −6.1 + 26i along c. Depending on the polarisation, it reflects 59% across c and 62% along c, a contrast of 4 points by the unrounded values.", "The absorption of a small sphere of it in water has no strong, clear peak between 0.5 and 5 eV, but rises to 72 μm² per μm³ by 5 eV. The sphere's plasmon needs ε₁ near −3.5 and a small ε₂.", "From 0.85 eV to 2.02 eV, ε₁ is negative for one polarisation and positive for another, and that is the widest of several such stretches. But to count as hyperbolic it has to be larger in size than ε₂ in both, and no such range is 0.05 eV wide. Within that stretch it comes nearest at 1.71 eV, where ε is 5.7 + 31i across c and −5.9 + 32i along c."]}, "run_times": {"this_property": ["r²SCAN single point with independent-particle optics (9 atoms, 960 k-points, 128 bands, k·p interpolation between the k-points, spin-polarised): 4.0 min on 4 vCPUs (AMD EPYC)."]}}